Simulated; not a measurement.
{"formula": "Zr5Ti7O24", "space_group": "Pc", "property": "point defect", "of": {"defect": "Zr vacancy", "site": ["Zr", "2a", 0.7786, 0.251, 0.7159]}, "method": {"name": "HSE06 supercell at one k-point, with the atoms held where r²SCAN left them after a search in PBEsol, and corrected for its size", "program": "VASP 6.6.1, with our DFT code for the band gap and the permittivities, and pydefect 0.10.1 for the correction", "known_error": "This sort of defect wasn't checked systematically, but donors' levels deeper than 0.1 eV were 0.3 eV from measured ones on average, and anion vacancies' 0.5 eV."}, "notes": ["At a charge of −2 or above, the vacancy's holes can bond the anions around it in many ways. So further starting structures brought those anions together, or moved one towards the empty site. The most promising new structures, if any, were also relaxed in r²SCAN, and count where it finds them clearly lower. A still lower one isn't ruled out.", "Only the nearest neighbours are listed, so longer bonds may be left out.", "In such a compound of Ti, HSE06's gap may be too wide as well as too narrow, and the levels' depths err with it.", "The remaining notes are on the crystal's structure and ground state.", "In a wide-gap oxide of Ti, V, Nb, Ta, Mo or W, the gap in r²SCAN is typically 0 to 15% below the measured edge of absorption, by our tests."], "caution": "Some of these results are doubtful; see the notes after them.", "structure": {"cell": {"a": 5.352, "b": 14.392, "c": 11.375, "beta": 118.16}, "sites": [["Zr", "2a", 0, 0.0793, 0], ["Zr", "2a", -0.0001, 0.2516, 0.466], ["Zr", "2a", 0.2874, 0.2568, 0.2207], ["Zr", "2a", 0.4994, 0.2549, 0.9707], ["Zr", "2a", 0.7786, 0.251, 0.7159], ["Ti", "2a", 0.2982, 0.4179, 0.6835], ["Ti", "2a", 0.3534, 0.0835, 0.7489], ["Ti", "2a", 0.4155, 0.4204, 0.4347], ["Ti", "2a", 0.4724, 0.0847, 0.4928], ["Ti", "2a", 0.8022, 0.4223, 0.1843], ["Ti", "2a", 0.8403, 0.0845, 0.2418], ["Ti", "2a", 0.9175, 0.419, 0.9337], ["O", "2a", 0.0141, 0.3302, 0.6259], ["O", "2a", 0.0565, 0.34, 0.328], ["O", "2a", 0.072, 0.0065, 0.1698], ["O", "2a", 0.0834, 0.3317, 0.8738], ["O", "2a", 0.0777, 0.0225, 0.4038], ["O", "2a", 0.1894, 0.4887, 0.5177], ["O", "2a", 0.1939, 0.1678, 0.8156], ["O", "2a", 0.198, 0.4902, 0.2686], ["O", "2a", 0.2263, 0.1692, 0.3536], ["O", "2a", 0.2847, 0.1814, 0.065], ["O", "2a", 0.3235, 0.1621, 0.6029], ["O", "2a", 0.4477, 0.3372, 0.5779], ["O", "2a", 0.5115, 0.3382, 0.1253], ["O", "2a", 0.5539, 0.3383, 0.8287], ["O", "2a", 0.5504, 0.0024, 0.6509], ["O", "2a", 0.5774, 0.0079, 0.909], ["O", "2a", 0.5922, 0.3347, 0.3775], ["O", "2a", 0.6928, 0.4904, 0.0182], ["O", "2a", 0.6956, 0.4869, 0.7674], ["O", "2a", 0.6945, 0.1738, 0.3105], ["O", "2a", 0.7139, 0.1636, 0.8478], ["O", "2a", 0.7669, 0.1699, 0.5606], ["O", "2a", 0.8276, 0.1657, 0.1039], ["O", "2a", 0.9457, 0.339, 0.0776]], "relaxed_in": "r²SCAN", "starting_structure": "a calculated one from the Materials Project"}, "values": {"host_band_gap_eV": 4.84, "stable_charges": null, "transition_levels": [{"charges": "+4/+1", "above_valence_band_eV": null, "below_conduction_band_eV": null}, {"charges": "+1/0", "above_valence_band_eV": 1.07, "below_conduction_band_eV": 3.77}, {"charges": "0/-2", "above_valence_band_eV": 1.71, "below_conduction_band_eV": 3.12}, {"charges": "-2/-4", "above_valence_band_eV": 1.86, "below_conduction_band_eV": 2.98}]}, "ground_state": {"method": "r²SCAN", "program": "our DFT code", "energy_above_hull_meV_per_atom": 13, "magnetic_order": "none"}, "notes_on_the_results": {"notes": ["Charges from +4 to −4 were calculated, in a supercell of 144 atoms whose images lie 10.7 Å apart. There, at one mean-value k-point, away from Γ, VASP relaxed 99 defect structures with PBEsol, and then, with r²SCAN, the best at each charge that the defect held. A relaxation stops, often at its first step in the second functional, once it is predicted to gain under 4 meV more in the first or 8 meV in the second, and that gain is counted. One that runs out of steps may have up to 50 meV left. The size correction (after Kumagai and Oba) uses a static permittivity of 22 to 65 by axis. Of three sites it is on the one that is lowest at a charge of −4, by 0.45 and 0.54 eV in PBEsol. Its other charges were started only there, and on another site its levels may differ. Of the five sites that Zr has, only three were calculated.", "VASP then ran HSE06 on ten of the defect's structures and on the perfect cell, with the atoms held. Those are the states that were stable in r²SCAN or might become so, and the hybrid hasn't tested any other charge. The valence-band top is the perfect cell's highest level, moved by r²SCAN's step from its k-point to the true top, and the gap of 4.8 eV is HSE06's by our DFT code.", "The study in r²SCAN has these doubts. The closed shell at a charge of +2 came out unstable beside a stable open one, from whose structure it wasn't started. So a lower form or spin of it may have been missed, and its energy and levels aren't settled. With the Fermi level at the valence-band top, Ti on Zr's site and a distant vacancy of Ti together cost 2.6 eV less, so there this vacancy may turn into such a pair. The hybrid ran only on its structures, so a level beside a charge of +2 isn't settled here either.", "As the Fermi level rises through the gap, the defect's charge seems to go from +4 to +1, then 0, then −2, then −4. (+4/+1) isn't settled, and came out 1.05 eV above the valence-band top and 3.78 eV below the conduction-band bottom. It takes more than one electron at once, but there the charge +3 lies 0.09 eV higher and +2 lies 0.07 eV higher, so near that a negative U isn't shown. (+1/0) lies 1.07 eV above the valence-band top and 3.77 eV below the conduction-band bottom. (0/−2) lies 1.71 eV above the valence-band top and 3.12 eV below the conduction-band bottom. It takes more than one electron at once (negative U), and there the charge −1 lies 0.53 eV higher. (−2/−4) lies 1.86 eV above the valence-band top and 2.98 eV below the conduction-band bottom. It takes more than one electron at once (negative U), and there the charge −3 lies 0.53 eV higher.", "Counting from the valence-band top, the study from r²SCAN's energies, in the same gap, has (+4/+3) at 0.83 eV; (+3/0) at 1.10 eV; (0/−2) at 1.58 eV; (−2/−4) at 1.72 eV. Not all of that study's levels are settled.", "At a charge of −4, its 8 nearest O (at first 2.09 to 2.50 Å away) move about 0.2 Å outwards. At a charge of −2, one O atom nearby moves 1.0 Å away from the site, and then has 1 O at 1.49 Å. At a charge of 0, one O atom nearby moves 1.0 Å away from the site, and then has 1 O at 1.48 Å, while one other O atom moves 1.0 Å away from the site, and 4 atoms have between them formed 2 O–O bonds of 1.48 Å. At a charge of +1, with one unpaired electron and 76% of the atoms' spin on two O, one O atom nearby moves 2.2 Å, into the empty site, and then has 2 O at 1.34 to 1.40 Å. At a charge of +4, one O atom nearby moves 1.5 Å towards the site, and then has 1 O at 1.33 Å, while 2 other O atoms move 1.0 to 1.5 Å, and 6 atoms have between them formed 3 O–O bonds of 1.33 to 1.48 Å.", "At a charge of +3, HSE06 leaves a force of 1.8 eV/Å, net of any in the perfect cell, on an atom of a localised state that misses being stable by 0.09 eV, so that state might gain up to some tenths of an eV by relaxing."]}, "run_times": {"this_property": ["Our DFT code, r²SCAN single point (72 atoms, 20 k-points): 83 s on 4 vCPUs (Intel Xeon 6975P-C).", "Our DFT code, HSE06 single point with band energies (72 atoms, 8 k-points, bands at 3 k-points): 11 min on 32 vCPUs (Intel Xeon).", "Our DFT code, r²SCAN single point with band energies (72 atoms, 24 k-points, bands at 4 k-points): 99 s on 4 vCPUs (AMD EPYC 9R45).", "Our DFT code, r²SCAN DFPT Γ-point phonons, permittivity and Born charges with their ground state (72 atoms, 20 k-points, further k-points of its own for the field's response): 17 min on 16 vCPUs (AMD EPYC).", "pydefect, finite-size charge corrections, 110 runs: 2 to 14 s each on 4 vCPUs, summing to 8.2 min.", "Its runs, timed or not, include those on the perfect crystal, and the semilocal search for the defect's structures."]}}